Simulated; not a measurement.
{"formula": "WRu7", "space_group": "P-6m2", "property": "plasma frequency and Fermi velocity", "method": {"name": "r²SCAN", "program": "The DFT code and BoltzTraP2 26.3.1", "known_error": "In our tests on 28 metals, its plasma frequencies missed the measured ones by 13% in the median and were mostly too high, most of all in the magnets Fe and FeSn, at 1.7 and 2.6 times the measured."}, "notes": ["BoltzTraP2 interpolated the bands from 976 irreducible k-points. The sums over the Fermi surface are at 300 K, without spin–orbit coupling. The plasma frequency is Drude's, unscreened. All electrons are taken to have one mean free path λ, which isn't calculated. Correlations that make electrons heavier are left out."], "structure": {"cell": {"a": 5.44, "c": 4.299}, "sites": [["W", "1a", 0, 0, 0], ["Ru", "1d", "1/3", "2/3", 0.5], ["Ru", "3j", 0.4966, 0.5034, 0], ["Ru", "3k", 0.8309, 0.1691, 0.5]], "relaxed_in": "r²SCAN", "starting_structure": "an ordered model of a disordered alloy, made by putting other elements into a structure from the Materials Project or the Crystallography Open Database and relaxing it with the learned potential PET-OMat"}, "values": {"plasma_frequency_eV": 5.84, "rms_fermi_velocity_1e5_m_per_s": 4.71, "resistivity_times_mean_free_path_1e-16_ohm_m2": 7.93, "lowest_plasma_frequency_eV": 5.69, "highest_plasma_frequency_eV": 6.11, "resistivity_times_mean_free_path_along_best_axis_1e-16_ohm_m2": 6.66, "resistivity_times_mean_free_path_along_worst_axis_1e-16_ohm_m2": 8.77}, "ground_state": {"method": "r²SCAN", "program": "dft", "energy_above_hull_meV_per_atom": 0, "magnetic_order": "none"}, "notes_on_the_results": {"notes": ["The plasma frequency is 5.69 eV in the ab plane and 6.11 along c, with a root mean square of 5.84.", "The resistivity times λ is 8.77 × 10⁻¹⁶ Ω m² in the ab plane and 6.66 along c, with a harmonic mean of 7.93."]}, "run_times": {"this_property": ["r²SCAN single point with band energies, 2 runs (8 atoms, 441 k-points): 19 s (bands at 72 k-points) and 35 s (bands at 152 k-points) on 4 vCPUs.", "r²SCAN single point with band energies, 5 runs (8 atoms, 441 k-points): from 10 s (bands at 363 k-points) to 22 s (bands at 976 k-points) on 16 vCPUs (AMD EPYC), summing to 68 s.", "BoltzTraP2, band interpolation and Boltzmann transport, 4 runs (8 atoms): from 9 s (11 bands, 152 irreducible k-points) to 18 s (11 bands, 976 irreducible k-points) on 4 vCPUs (Intel Xeon), summing to 49 s.", "Together these used 25 vCPU-minutes."]}}